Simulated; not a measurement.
{"formula": "SrRh2Ge2", "space_group": "I4/mmm", "property": "phonon-limited electrical resistivity", "method": {"name": "Harmonic phonons and their coupling to the electrons by linear response in r²SCAN, without spin–orbit coupling, and then the Boltzmann equation, whose result our own script scales to the converged plasma energy", "program": "dft", "known_error": "In our tests it gave 0.35 to 1.6 times the measured resistivities of 37 compounds, and typically 0.85 times."}, "notes": ["The mesh of phonons stands for a supercell 12 Å wide. The electrons' smearing of 0.4 eV, with which the phonons were calculated, can hide a weak charge-density wave. For the sums over the Fermi surface, the phonons and their coupling were interpolated onto a much denser mesh.", "The resistivity that is given without an axis is the inverse of the conductivity's mean over directions, the mean free path is a mean too, and the plasma energy a root mean square.", "In our tests on 20 superconductors, λ in r²SCAN was typically 1.5 times the value inferred from experiment."], "caution": "Some of these results are doubtful; see the notes after them.", "structure": {"cell": {"a": 4.19, "c": 10.864}, "sites": [["Sr", "2a", 0, 0, 0], ["Rh", "4d", 0, 0.5, 0.25], ["Ge", "4e", 0, 0, 0.3664]], "relaxed_in": "r²SCAN", "starting_structure": "a calculated one from the Materials Project"}, "values": {"resistivity_300K_microohm_cm": 15, "resistivity_by_axis_300K_microohm_cm": {"a": 20, "c": 10}, "resistivity_rise_300K_percent_per_K": 0.36, "resistivity_77K_microohm_cm": 2.5, "resistivity_of_8nm_wire_along_best_of_three_axes_300K_microohm_cm": 24, "current_weighted_mean_free_path_300K_nm": 15, "drude_lifetime_300K_fs": 19, "electronic_thermal_conductivity_by_wiedemann_franz_300K_W_per_m_K": 48, "plasma_energy_eV": 4.1, "plasma_energy_by_axis_eV": {"a": 3.5, "c": 4.9}, "root_mean_square_fermi_speed_1e6_m_per_s": 0.68, "states_of_both_spins_at_fermi_level_per_eV_per_atom": 0.26, "electron_phonon_coupling_lambda": 0.21, "transport_electron_phonon_coupling": 0.22, "phonon_energy_below_which_half_of_the_transport_coupling_lies_meV": 15, "phonon_energy_below_which_half_of_the_resistivity_at_77K_lies_meV": 12}, "ground_state": {"method": "r²SCAN", "program": "dft", "energy_above_hull_meV_per_atom": 0, "magnetic_order": "none"}, "notes_on_the_results": {"notes": ["In μΩ cm, the resistivity is 1207 times the transport coupling, λ_tr, over the square of the plasma energy in eV, times 0.96 for how fully 300 K excites the phonons, and times 0.97 for the rest: the current favours the states that scatter least, and the bands change within kT of the Fermi level. The rise with temperature and the value at 77 K are by Ziman's formula, which at 77 K lay 10 to 80% above the full Boltzmann equation in our tests.", "The wire is a square one along c, the best of three directions at right angles, whose walls scatter every electron diffusely. Wires in other directions may differ: in our two tests on cubic metals, they gave up to 7% more in NiAl, and about twice as much in ReO₃.", "The mean free path isn't scaled to the converged plasma energy, and its convergence with the mesh for the Fermi surface wasn't checked. With an eighth of the points on the mesh for the Fermi surface, the resistivity comes out within 1%, and the wire's differs by 1%. The full mesh's density of states is within 3% of the converged one. The phonons' own mesh wasn't refined. At q = (0.5, 0, 0.5) in the reciprocal axes of the cell that is given, where a distortion would double the primitive cell, the phonons are merely interpolated, so an instability there could be missed."]}, "run_times": {"this_property": ["r²SCAN single point, 2 runs (5 atoms): 4 s (128 k-points) and 12 s (864 k-points) on 4 vCPUs (Intel Xeon).", "r²SCAN relaxation (5 atoms, 400 k-points, 2 steps): 9 s on 4 vCPUs (Intel Xeon).", "r²SCAN DFPT electron–phonon coupling with its ground state, Boltzmann resistivity and Eliashberg equations (5 atoms, 432 k-points, 16-point q-mesh, 8,192-point fine k- and q-mesh): 1.8 h on 16 vCPUs (Intel Xeon).", "Together these used 28 vCPU-hours."]}}